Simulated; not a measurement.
{"step": "BOC(CF3)(CHC(CF3)(O))* → hfac* + B*", "abbreviations": {"hfac": "hexafluoroacetylacetonate, C5HO2F6"}, "face": "Ru(0001)", "about": "Part of a network of reactions for the thermal atomic layer deposition of Ru on itself. The slab was cut from the crystal at rev-vdW-DF2's lattice (a = 2.711, c = 4.276 Å), and is 6.4 Å thick, with its lowest 50% of atoms held. In rev-vdW-DF2's tests of this slab with Cl, CO and an adatom, a finer k-mesh than the energies' moved an energy of adsorption by up to 0.01 eV (0.5%), a wider cell (where the site was the same) by 0.01 eV (0.6%), and more held layers by 0.07 eV (3.3%), where the percentages are of those energies' mean size.", "method": "Plane-wave PAW DFT in our DFT code. rev-vdW-DF2 made the structures and vibrations, from starts that learned potentials proposed, and r²SCAN+rVV10, optB88-vdW and RPBE are single points on those structures. optB88-vdW is close kin to rev-vdW-DF2, so their agreement shows little, and RPBE has no dispersion, so it binds large fragments too weakly. A star marks what is adsorbed. Each fragment is alone in its cell on a clean face, where a film that grows is crowded and rough. Energies are electronic, with no zero-point energy unless they say so. The slab is Ru100, with its lowest 50 atoms held, in a cell of 1.59 nm² by 25 Å, with a dipole correction. Its k-mesh is 2×2 shifted for structures and 3×3 shifted for energies, which are extrapolated from a Gaussian smearing of 0.2 eV. Each energy had a search for lower electronic states. rev-vdW-DF2's also tested for a magnet, and the other methods have spin only where it found one. Wavenumbers are with the slab held still, so by the reduced mass the stretch of a bond to one of its atoms is too low, by up to about half where that atom is much the lighter. Reactants and products are each at their lowest found, and apart, from runs that aren't among those timed here. Atoms count as bonded within 1.22 times the sum of their covalent radii plus 0.1 Å, and hollows of different stacking aren't told apart.", "search": "The learned potential PET-MAD began 18 scans and 40 guesses with the bonds half made, and refined the lowest, which it also tried at 24 other places. Another learned potential climbed from 32 copies of the lowest tops. DFT tried 1 of the lowest paths, and a lower one may exist. Moves between sites and conformers are taken to be faster than the step. One calculator jumped between all these structures, which is the likely cause of any warning on its trajectory's energy.", "known_errors": ["Against 15 barriers of small molecules on Ru, Rh, Ir and NiAl, derived from measurements (three are those of functionals that match molecular beams, one of them RPBE), the mean absolute error was 0.41 eV (46% of the mean size) in rev-vdW-DF2, 0.50 (55%) in r²SCAN+rVV10, 0.35 (39%) in optB88-vdW and 0.16 (18%) in RPBE. On average rev-vdW-DF2 put the 7 from the gas 0.56 eV (77%) too low, the 5 splittings on the surface 0.29 eV (31%) too low and the 3 recombinations 0.28 eV (22%) too high. In rev-vdW-DF2, 29 differences between them of over 0.2 eV (0.87 on average) were 58% off, and 86% had the right sign. So rev-vdW-DF2 missed our pass mark (0.2 eV and 25%, with differences under 50% off and 85% right in sign). RPBE met it. Trends between faces are barely tested. No measured case had a halogen, a precursor or a large ligand, or was on Mo or a silicide.", "A random 162 steps were searched again on PET-MAD alone, about three times as hard and from another seed. In rev-vdW-DF2 its top was over 0.1 eV lower (about 14% of a typical barrier) in 24, and that much higher in 11. Only 10 of the lower ones were converged saddles that lead to the products, and those were at most 0.5 eV lower.", "As a test of the program alone, VASP made r²SCAN+rVV10 single points on the same structures for 1099 steps of smaller fragments without spin. Its barriers differed from our DFT code's by a mean 0.004 eV (0.6% of their mean size), and by at most 0.03."], "outcome": "The top is a saddle that was converged on DFT's forces, with a negative curvature along its mode. DFT relaxations from its two sides gave the structures before and after it. Those could stop at 0.05 eV/Å, so either may be a shelf and no true minimum.", "top_above_the_reactants_eV": {"rev-vdW-DF2": 1.18, "r²SCAN+rVV10": 1.22, "optB88-vdW": 1.18, "RPBE": 1.25, "range": "0.07 eV, 6% of their mean size (0.04 eV without RPBE)"}, "reaction_energy_eV": {"rev-vdW-DF2": 0.47, "r²SCAN+rVV10": 0.38, "optB88-vdW": 0.48, "RPBE": 0.52, "range": "0.14 eV, 30% of their mean size (0.10 eV without RPBE)", "signs": "agree"}, "rates": {"about": "By transition-state theory, at kT/h over the highest in free energy of the top and the two sides, with no tunnelling, diffusion or count of equivalent paths. Where two fragments meet, a constant is per site, and is to be multiplied by both coverages. The adsorbate's atoms vibrate harmonically on a rigid slab, with imaginary modes and those under 50 cm⁻¹ raised to that, which understates the entropy of what is loosely bound.", "°C": [200, 300, 400], "forward": {"rev-vdW-DF2_zero_point_change_to_the_top_eV": -0.04, "rev-vdW-DF2_prefactor_over_the_top_at_300_°C_per_s": "3.2e+12", "log10_rate_constant_per_s": {"rev-vdW-DF2": [0.4, 2.5, 4.0], "r²SCAN+rVV10": [0.0, 2.2, 3.7], "optB88-vdW": [0.4, 2.5, 4.1], "RPBE": [-0.3, 1.9, 3.5], "range": [0.7, 0.6, 0.6], "range_without_RPBE": [0.4, 0.3, 0.4]}}, "backward": {"rev-vdW-DF2_zero_point_change_to_the_top_eV": -0.04, "rev-vdW-DF2_prefactor_over_the_top_at_300_°C_per_s": "4.4e+12", "log10_rate_constant_per_s": {"rev-vdW-DF2": [5.4, 6.7, 7.6], "r²SCAN+rVV10": [4.0, 5.5, 6.6], "optB88-vdW": [5.5, 6.8, 7.7], "RPBE": [5.3, 6.6, 7.5], "range": [1.5, 1.3, 1.1], "range_without_RPBE": [1.5, 1.3, 1.1]}}}, "in_rev-vdW-DF2": {"apart": {"BOC(CF3)(CHC(CF3)(O))*": "B to 3 Ru; C to 1 Ru (×2); C to 2 Ru; O to 2 Ru", "B*": "B to 3 Ru", "hfac*": "O to 2 Ru (×2); C to 1 Ru (×2); C to 2 Ru"}, "along_the_path": {"before": {"eV_against_the_top_on_the_structures_mesh": -0.81, "parting_B1–O2_Å": 1.4, "bonded": "B to 3 Ru; C to 1 Ru (×3); O to 2 Ru"}, "top": {"eV_against_the_top_on_the_structures_mesh": 0.0, "parting_B1–O2_Å": 2.0, "bonded": "B to 3 Ru; O to 1 Ru; C to 1 Ru (×3); O to 2 Ru"}, "after": {"eV_against_the_top_on_the_structures_mesh": -0.11, "parting_B1–O2_Å": 2.48, "bonded": "B to 3 Ru; O to 1 Ru; C to 1 Ru (×3); O to 2 Ru"}}, "at_the_top": {"bonds_to_the_slab_Å": {"B1–Ru(s)": [2.01, 2.05, 2.07], "O2–Ru(s)": [2.08], "C3–Ru(s)": [2.27], "C4–Ru(s)": [2.23], "C6–Ru(s)": [2.12], "O7–Ru(s)": [2.13, 2.22]}, "own_bonds_Å": {"O2–C3": 1.37, "C3–C4": 1.43, "C4–C6": 1.5, "C6–O7": 1.42, "C6–C8": 1.53, "C8–F9": 1.35, "C8–F10": 1.37, "C8–F11": 1.36, "C3–C12": 1.52, "C12–F13": 1.38, "C12–F14": 1.35, "C12–F15": 1.35}, "bader_charge_e": -1.23, "bader_charges_e": {"B1": 0.21, "O2": -0.99, "C3": 0.48, "C4": -0.11, "C6": 0.36, "O7": -0.94, "C8": 1.73, "F9": -0.63, "F10": -0.64, "F11": -0.61, "C12": 1.73, "F13": -0.64, "F14": -0.64, "F15": -0.61}, "work_function_eV": {"clean": 5.29, "with_it": 5.57}, "d_band_centre_of_the_bonded_atoms_when_clean_eV": -1.46, "largest_move_of_a_slab_atom_Å": 0.2, "wavenumbers_cm-1": "123i 42 57 61 67 78 92 125 170 205 226 242 282 316 341 378 388 422 446 461 473 489 504 512 537 558 593 641 679 687 752 781 859 942 971 1022 1028 1070 1105 1114 1192 1198 1209 1372 3017", "structure_Å": "B1 0.00 0.00 1.24; O2 0.01 1.83 2.06; C3 -0.83 2.91 2.18; C4 -0.30 4.24 2.17; H5 -0.87 5.00 2.72; C6 1.15 4.57 1.95; O7 1.30 5.96 1.73; C8 2.12 4.16 3.06; F9 2.16 2.83 3.28; F10 3.40 4.57 2.78; F11 1.78 4.75 4.24; C12 -2.01 2.61 3.09; F13 -2.75 1.54 2.61; F14 -2.86 3.65 3.22; F15 -1.60 2.25 4.32; Ru(s) -1.40 -0.82 0.06; Ru(s) 0.08 1.65 -0.02; Ru(s) 1.48 -0.80 0.08; Ru(s) -1.29 3.91 0.20; Ru(s) 1.46 3.93 -0.05; Ru(s) 0.09 6.32 0.01; Ru(s) 2.71 6.29 0.05"}}, "notes": ["Whatever has over nine atoms other than H is in a wider cell than the rest. Each energy is taken against its own cell's clean slab."], "run_times": ["a search for a fragment's poses with the learned potential PET-MAD (115 atoms): 958 s on 16 vCPUs (AMD EPYC).", "a search for a step's saddles with the learned potential PET-MAD (115 atoms): 1,176 s on 16 vCPUs (AMD EPYC).", "rev-vdW-DF2 search for a saddle and its ends in our DFT code, with the learned potential PET-MAD choosing the steps (115 atoms): 940 s on 16 vCPUs (AMD EPYC).", "rev-vdW-DF2 relaxation of a slab in our DFT code (100 atoms): 82 s on 16 vCPUs (AMD EPYC).", "rev-vdW-DF2 single point on a slab in our DFT code, with a search for lower electronic states, 2 runs (100 atoms): 47 to 779 s each on 16 vCPUs (AMD EPYC).", "r²SCAN+rVV10 single point on a slab in our DFT code, with a search for lower electronic states, 2 runs (100 to 115 atoms): 266 to 1,214 s each on 16 vCPUs (AMD EPYC, Intel Xeon).", "optB88-vdW single point on a slab in our DFT code, with a search for lower electronic states, 2 runs (100 to 115 atoms): 78 to 133 s each on 16 vCPUs (AMD EPYC).", "RPBE single point on a slab in our DFT code, with a search for lower electronic states, 2 runs (100 to 115 atoms): 54 to 142 s each on 16 vCPUs (AMD EPYC, Intel Xeon).", "searches for saddles and their ends with a learned potential, and not DFT (115 atoms): 23 s on one shared H100.", "a run of our DFT code that needed more memory (115 atoms): 1,520 s on 16 vCPUs (Intel Xeon).", "rev-vdW-DF2 single point on a slab in our DFT code, with a search for lower electronic states (115 atoms): 345 s on 32 vCPUs (AMD EPYC).", "rev-vdW-DF2 force constants of an adsorbate by finite differences in our DFT code, 3 runs (115 atoms): 1,259 to 2,109 s each on 16 vCPUs (AMD EPYC, Intel Xeon)."]}